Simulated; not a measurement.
{"formula": "Ge3SeS2", "space_group": "P2_1/m", "property": "point defect", "of": {"defect": "As on Ge's site", "site": ["Ge", "2e", 0.3393, 0.25, 0.8312]}, "method": {"name": "HSE06 supercell at one k-point, with the atoms held where r²SCAN+rVV10 left them after a search in PBEsol, and corrected for its size", "program": "VASP 6.6.1, with our DFT code for the band gap and the permittivities, and pydefect 0.10.1 for the correction"}, "notes": ["Charges from +1 to −1 were calculated, in a supercell of 72 atoms whose images lie 11.6 Å apart. There, at one mean-value k-point, away from Γ, VASP relaxed 14 defect structures with PBEsol, and then, with r²SCAN+rVV10, the best at each charge that the defect held. A relaxation stops, often at its first step in the second functional, once it is predicted to gain under 4 meV more in the first or 8 meV in the second, and that gain is counted. One that runs out of steps may have up to 50 meV left. The size correction (after Kumagai and Oba) uses a static permittivity of 18 to 32 by axis. Of three sites it is on the one that is lowest at a charge of +1, by 0.03 and 0.04 eV in PBEsol. Its other charges were started only there, and on another site its levels may differ.", "Only the nearest neighbours are listed, so longer bonds may be left out."], "caution": "Some of these results are doubtful; see the notes after them.", "values": {"host_band_gap_eV": 0.9, "stable_charges": [1, -1], "further_charges_may_be_stable": true, "transition_levels": [{"charges": "+1/-1", "above_valence_band_eV": 0.7, "below_conduction_band_eV": 0.19}]}, "structure": {"cell": {"a": 5.785, "b": 3.664, "c": 12.435, "beta": 98.87}, "sites": [["Ge", "2e", 0.1215, 0.25, 0.1519], ["Ge", "2e", 0.255, 0.25, 0.4931], ["Ge", "2e", 0.3393, 0.25, 0.8312], ["Se", "2e", 0.5227, 0.25, 0.2841], ["S", "2e", 0.7333, 0.25, 0.9491], ["S", "2e", 0.9478, 0.25, 0.6117]], "relaxed_in": "r²SCAN+rVV10", "starting_structure": "a calculated one from the Alexandria database"}, "ground_state": {"method": "r²SCAN+rVV10", "program": "our DFT code", "energy_above_hull_meV_per_atom": 64, "magnetic_order": "none"}, "notes_on_the_results": {"notes": ["VASP then ran HSE06 on three of the defect's structures and on the perfect cell, with the atoms held. Those are the states that were stable in r²SCAN or might become so, and the hybrid hasn't tested any other charge. The valence-band top is the perfect cell's highest level, moved by r²SCAN's step from its k-point to the true top, and the gap of 0.9 eV is HSE06's by our DFT code.", "As the Fermi level rises through the gap, the defect's charge goes from +1 to −1. (+1/−1) lies 0.70 eV above the valence-band top and 0.19 eV below the conduction-band bottom. It takes more than one electron at once, but there the charge 0 lies 0.05 eV higher, so near that a negative U isn't shown.", "Counting from the valence-band top, the study from r²SCAN+rVV10's energies, in the same gap, has (+1/−1) at 0.62 eV.", "At a charge of +1, it has 1 S at 2.36 Å and 2 Se at 2.40 Å, where Ge had 1 S at 2.51 Å and 2 Se at 2.53 Å, and lies 0.3 Å off the site. At a charge of −1, it has 2 Se at 2.45 Å and 2 Ge at 2.89 to 2.95 Å, where Ge had 1 S at 2.51 Å and 2 Se at 2.53 Å (of which 1 S is now 3.13 Å away), and lies 0.4 Å off the site.", "Not every starting structure settled in the search for a distortion that traps an electron at a charge of +1, so a lower state at a charge of 0 may have been missed.", "The remaining notes are on the crystal's structure and ground state.", "At its size, the gap in r²SCAN+rVV10 is typically 20 to 40% too narrow, by our tests, and can be under half the real one."], "on_the_method": {"known_error": "Twenty donors' levels were 0.13 eV from measured ones on average, but the eight deeper than 0.1 eV were 0.3 off and the worst 1.2."}}, "run_times": {"this_property": ["Our DFT code, r²SCAN single point, 2 runs (12 atoms): 9 s (40 k-points) and 20 s (144 k-points) on 4 vCPUs (AMD EPYC).", "Our DFT code, r²SCAN single point with band energies (12 atoms, 100 k-points, bands at 148 k-points): 15 s on 16 vCPUs (AMD EPYC).", "Our DFT code, r²SCAN single point with band energies, 2 runs (12 atoms, 100 k-points): 17 s (bands at 22 k-points) and 17 s (bands at 30 k-points) on 4 vCPUs (AMD EPYC).", "Our DFT code, HSE06 single point with band energies (12 atoms, 70 k-points, bands at 6 k-points): 3.4 min on 16 vCPUs (AMD EPYC).", "Our DFT code, r²SCAN single point with band energies (12 atoms, 70 k-points, bands at 4 k-points): 19 s on 4 vCPUs (AMD EPYC).", "Our DFT code, r²SCAN DFPT Γ-point phonons, permittivity and Born charges with their ground state (12 atoms, 100 k-points, further k-points of its own for the field's response): 1.7 min on 16 vCPUs (AMD EPYC).", "pydefect, finite-size charge corrections, 14 runs: 2 to 3 s each on 4 vCPUs, summing to 38 s.", "Its runs, timed or not, include those on the perfect crystal, and the semilocal search for the defect's structures."]}}